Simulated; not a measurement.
{"formula": "SrAg2O4", "space_group": "I4_1/a", "property": "Seebeck coefficient against doping and temperature", "of": {"carriers": "holes"}, "method": {"name": "Boltzmann equation at a constant relaxation time, on HSE06's bands with spin–orbit coupling", "program": "The DFT code and BoltzTraP2 26.3.1", "known_error": "In our only tests with gaps over 1 eV in r²SCAN, on three oxides and TiCoSb, whose gaps reach 2.2 eV, it fell short of all 14 measured coefficients, typically by a third. Our tests had bands that were fitted to HSE06's levels at fewer k-points."}, "notes": ["Each mass is that of one parabolic band with as many holes and the same conductivity or Seebeck coefficient.", "The values without an axis are for grains of all orientations side by side.", "While one sign of carrier conducts, the coefficient depends on how the relaxation time changes with energy, and not on its length. The second set of values has scattering in proportion to the density of states, which in doped crystals missed measurements by more, nearly always falling short, and sometimes had the wrong sign.", "Doping only moves the Fermi level in the static crystal's bands, which is crude at 10²¹ per cm³. Phonon drag and polarons are left out, and whether the crystal can be so doped or so heated isn't calculated.", "The remaining notes are on the crystal's structure and ground state.", "In our tests on oxides and fluorides of Cu or Ag that is beyond divalent, the gap in r²SCAN was typically 45 to 65% narrower than HSE06's, which may itself be too wide."], "caution": "Some of these results are doubtful; see the notes after them.", "values": {"net_doping_per_cm3": [1e+18, 1e+19, 1e+20, 1e+21], "seebeck_coefficient_microvolt_per_K": {"300 K": [772, 573, 375, 179], "600 K": [836, 638, 439, 242], "900 K": [879, 680, 482, 285]}, "seebeck_coefficient_with_scattering_by_density_of_states_microvolt_per_K": {"300 K": [735, 537, 339, 146], "600 K": [810, 612, 414, 217], "900 K": [859, 660, 462, 266]}, "seebeck_coefficient_by_axis_microvolt_per_K": {"a": {"300 K": [771, 573, 375, 177], "600 K": [829, 630, 432, 234], "900 K": [867, 669, 470, 272]}, "c": {"300 K": [772, 574, 376, 183], "600 K": [856, 657, 459, 264], "900 K": [905, 707, 508, 312]}}, "conductivity_over_relaxation_time_1e18_per_ohm_m_s": {"300 K": [0.0056, 0.056, 0.55, 5.0], "600 K": [0.0034, 0.034, 0.33, 3.1], "900 K": [0.0024, 0.024, 0.24, 2.3]}, "conductivity_over_relaxation_time_by_axis_1e18_per_ohm_m_s": {"a": {"300 K": [0.0063, 0.063, 0.62, 5.6], "600 K": [0.0037, 0.037, 0.36, 3.4], "900 K": [0.0026, 0.026, 0.25, 2.4]}, "c": {"300 K": [0.0042, 0.042, 0.42, 3.7], "600 K": [0.0027, 0.027, 0.27, 2.6], "900 K": [0.0022, 0.022, 0.22, 2.2]}}, "fermi_level_below_the_valence_band_top_eV": {"300 K": [-0.18, -0.12, -0.06, 0.01], "600 K": [-0.42, -0.3, -0.18, -0.05], "900 K": [-0.67, -0.49, -0.31, -0.13]}, "conductivity_mass_in_electron_masses": {"300 K": [5.0, 5.0, 5.1, 5.6], "600 K": [8.4, 8.4, 8.4, 9.0], "900 K": [12, 12, 12, 12]}, "seebeck_mass_in_electron_masses": {"300 K": [8.6, 8.6, 8.6, 8.0], "600 K": [7.1, 7.1, 7.1, 6.9], "900 K": [6.6, 6.6, 6.6, 6.5]}, "highest_power_factor_over_relaxation_time_1e10_W_per_m_K2_s": {"300 K": 16, "600 K": 18, "900 K": 19}, "doping_at_that_power_factor_per_cm3": {"300 K": 9e+20, "600 K": 1e+21, "900 K": 1e+21}, "seebeck_coefficient_at_that_power_factor_microvolt_per_K": {"300 K": 188, "600 K": 242, "900 K": 285}, "gap_of_these_bands_eV": 2.47}, "structure": {"origin_choice": 2, "cell": {"a": 6.143, "c": 10.2}, "sites": [["Ag", "8c", 0, 0, 0], ["Sr", "4b", 0, 0.25, 0.625], ["O", "16f", 0.1436, 0.0315, 0.8248]], "relaxed_in": "r²SCAN", "starting_structure": "a calculated one from the Open Quantum Materials Database"}, "ground_state": {"method": "r²SCAN", "program": "dft", "energy_above_hull_meV_per_atom": 0, "magnetic_order": "none"}, "notes_on_the_results": {"notes": ["The holes are so heavy that they may hop rather than move in bands, which the calculation assumes.", "HSE06's levels were calculated at every k-point. A rough fit to them, from r²SCAN's bands, served only to choose the first of those k-points.", "The bands have a gap of 2.47 eV, against a gap of 1.32 eV in r²SCAN with spin–orbit coupling.", "Within 0.3 eV of their top, the valence bands have maxima at the zone-boundary point k = (0.5, 0, 0.5) (4 valleys), at the zone-boundary point k = (0.5, 0.5, 0) (2 valleys, 0.09 eV lower), at a point near k = (0.22, 0.25, 0) (4 valleys, 0.11 eV lower), at Γ (one valley, 0.12 eV lower) and further off at other points. Here k is in the reciprocal axes of the conventional cell. Valleys with a barrier of under 15 meV between them count as one. Where two bands cross, the interpolation can make the crossing look like a valley.", "The sums count the calculated bands' states within 1.2 eV of the band edges, with BoltzTraP2's limit on the Fermi function's argument (fd._FD_XMAX) set to 60. For the second set, our script finds the mean squared velocity at each energy in bins of 0.005 meV, on up to eight randomly shifted k-meshes.", "BoltzTraP2 interpolated the bands from 112 k-points that symmetry leaves distinct, and misses further points near the edges by about 2 meV. As a check, the sums were repeated with those further points in the interpolation, with other random shifts. That changes the given tables of Seebeck coefficients and conductivities by 1% or less, with a coefficient's size taken as at least 86 μV/K and at most 500.", "The highest power factor is sought among the dopings of 10¹⁷ to 10²¹ per cm³ that give the coefficient the carriers' own sign, and leave the Fermi level within 0.5 eV of the gap. At 600 and 900 K it is still rising at one of those limits."]}, "run_times": {"this_property": ["r²SCAN+SOC single point with band energies, 5 runs (14 atoms, 4×4×4 k-mesh): from 7 s (bands at 6 k-points) to 31 s (bands at 93 k-points) on 16 vCPUs, summing to 1.7 min.", "Gaussian-process model of a hybrid's correction to the bands, 4 runs: 2 to 3 s each on 4 vCPUs (AMD EPYC), summing to 9 s.", "HSE06+SOC single point with band energies, 4 runs (14 atoms, 3×3×3 k-mesh, light settings): from 54 s (bands at 12 k-points) to 92 s (bands at 9 k-points) on 16 vCPUs, summing to 4.8 min.", "HSE06+SOC single point with band energies, 3 runs (14 atoms, 3×3×3 k-mesh, light settings): from 2.7 min (bands at 6 k-points) to 9.4 min (bands at 73 k-points) on 16 vCPUs (Intel Xeon), summing to 19 min.", "BoltzTraP2, band interpolation and Boltzmann transport, 2 runs (14 atoms, 17 bands): 40 s (152 irreducible k-points) and 42 s (112 irreducible k-points) on 4 vCPUs (Intel Xeon).", "BoltzTraP2, band interpolation and search for valleys (14 atoms, 17 bands, 112 irreducible k-points): 3 s on 4 vCPUs (Intel Xeon).", "Together these used 6.9 vCPU-hours."]}}